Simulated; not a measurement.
{"formula": "Zr2Co3Cu", "space_group": "P6_3/mmc", "property": "electric field gradients and quadrupole couplings", "method": {"name": "r²SCAN", "program": "dft", "known_error": "In our tests on 74 crystals, none a known magnet or with a U, 83 quadrupole couplings lay typically 10% from the measured ones, but small ones can be far off, and in four salts with nearly degenerate d orbitals Fe's Mössbauer splittings were mostly 1.6 to 3 times too large."}, "notes": ["The gradients are for atoms at rest. Vzz is the tensor's principal value of largest size. A coupling is the size of eQVzz/h, for the isotope's tabulated quadrupole moment Q (Stone, IAEA, INDC(NDS)-0833, 2021).", "The gradients are those of the magnetic state, whose order, uneven filling of the orbitals or slight distortion can give a site a gradient or an asymmetry that the structure's symmetry forbids. Where it makes a site's atoms differ, the largest is given. An NQR line leaves out the hyperfine field of that order, which would split it.", "The remaining notes are on the crystal's structure and ground state.", "r²SCAN puts the magnetic metals Cr, Fe and Co too low in energy beside many of their compounds, so one that has been made can seem unstable, most of all where that element is among its competing phases.", "r²SCAN can give a metal moments that are too large, or that the real one lacks, and can choose the wrong order."], "caution": "Some of these results are doubtful; see the notes after them.", "structure": {"cell": {"a": 4.876, "c": 8.329}, "sites": [["Zr", "4f", "1/3", "2/3", 0.0696], ["Co", "6h", 0.8302, 0.6604, 0.25], ["Cu", "2a", 0, 0, 0]], "relaxed_in": "r²SCAN", "starting_structure": "a calculated one from the Alexandria database"}, "values": {"sites": {"Zr": {"Vzz_1e21_V_per_m2": -1.35, "asymmetry": 0.0, "isotope": "91Zr", "quadrupole_coupling_size_MHz": 5.76, "highest_NQR_line_MHz": 1.73}, "Co": {"Vzz_1e21_V_per_m2": 1.55, "asymmetry": 0.08, "isotope": "59Co", "quadrupole_coupling_size_MHz": 15.8, "highest_NQR_line_MHz": 3.38}, "Cu": {"Vzz_1e21_V_per_m2": -3.98, "asymmetry": 0.0, "Vzz_axis": "along c", "isotope": "63Cu", "quadrupole_coupling_size_MHz": 21.2, "highest_NQR_line_MHz": 10.6}}}, "ground_state": {"method": "r²SCAN", "program": "dft", "energy_above_hull_meV_per_atom": 61, "magnetic_order": "ferromagnetic"}, "notes_on_the_results": {"notes": ["By Löwdin's projections, Cu's d orbitals hold 9.65 electrons, and dxy + dx²−y² − (dxz + dyz)/2 − dz² is 0.00, with z along the axis of Vzz. These counts move charge from anions to cations, so they compare only between sites with like neighbours, and to about 0.03 electron. A positive imbalance makes Vzz more positive, but uneven p orbitals, which aren't counted, often outweigh it.", "At Zr and Co, a coarser mesh of k-points may change the gradient by up to a quarter, or by 0.04 × 10²¹ V/m² where it is small."]}, "run_times": {"this_property": ["r²SCAN single point with electric field gradients, 2 runs (12 atoms, spin-polarised): 25 s (600 k-points) and 27 s (1,352 k-points) on 16 vCPUs (AMD EPYC).", "r²SCAN single point (12 atoms, 600 k-points, spin-polarised): 25 s on 16 vCPUs (AMD EPYC).", "Together these used 21 vCPU-minutes."]}}